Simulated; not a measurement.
{"formula": "Ni2ZrAl", "space_group": "Fm-3m", "property": "magnetic order and moments", "units": {"net spin moment": "μB per formula unit", "spin moment of Ni": "μB"}, "notes": ["An atom's calculated moment is the spin within a sphere whose radius is about 0.4 of its shortest bond. That isn't what is measured: in an ionic crystal it leaves out part of the ion's spin, a tenth in one test. So no difference from a measured moment is worked out.", "A ground state's magnetic order is among collinear orders.", "A ground state's net spin moment is of the spins alone.", "A ground state's spin moment of Ni is of the spin within an atomic sphere.", "A hybrid's magnetic order is among a few collinear orders from r²SCAN's search.", "The starting structure is a calculated one from the Materials Project, with 4 atoms in the primitive cell.", "Each ground state has the lowest of a few collinear magnetic orders, which needn't be the real crystal's.", "A method without structure_from relaxed the crystal itself. Its time sums all of its runs on this crystal, with any search of magnetic orders. A method with structure_from starts from that ground state, whose runs its time leaves out, and so does one with relaxed_again_from, which then relaxes the crystal by its own method. Runs on elements and free atoms, which many crystals share, are mostly left out too. Machines differ, so like runs' times can differ severalfold. K-points are counted before symmetry."], "calculated": {"the local density approximation": [{"method": "LDA", "program": "our DFT code", "values": {"magnetic order": "none", "net spin moment": 0.0, "spin moment of Ni": 0.0}, "vCPU_hours": 0.076, "longest_run": "Our DFT code, LDA relaxation (4 atoms, 16×16×16 k-mesh, 4 steps): 9 s on 4 vCPUs (AMD EPYC)"}], "GGAs": [{"method": "AM05", "program": "VASP 6.6.1", "values": {"magnetic order": "none", "net spin moment": 0.0, "spin moment of Ni": 0.0}}, {"method": "BLYP", "program": "our DFT code", "values": {"magnetic order": "none", "net spin moment": 0.0, "spin moment of Ni": 0.0}, "vCPU_hours": 0.09, "longest_run": "Our DFT code, BLYP relaxation (4 atoms, 15×15×15 k-mesh, 4 steps): 7 s on 4 vCPUs (AMD EPYC)"}, {"method": "PBE", "program": "VASP 6.6.1", "values": {"magnetic order": "none", "net spin moment": 0.0, "spin moment of Ni": 0.0}}, {"method": "PBE", "program": "our DFT code", "values": {"magnetic order": "none", "net spin moment": 0.0, "spin moment of Ni": 0.0}, "vCPU_hours": 0.093, "longest_run": "Our DFT code, PBE single point (8 atoms, 256 k-points, spin-polarised, light settings): 7 s on 4 vCPUs (AMD EPYC)"}, {"method": "PBEsol", "program": "our DFT code", "values": {"magnetic order": "none", "net spin moment": 0.0, "spin moment of Ni": 0.0}, "vCPU_hours": 0.094, "longest_run": "Our DFT code, PBEsol single point (8 atoms, 256 k-points, spin-polarised, light settings): 7 s on 4 vCPUs (AMD EPYC)"}, {"method": "PBEsol", "program": "VASP 6.6.1", "values": {"magnetic order": "none", "net spin moment": 0.0, "spin moment of Ni": 0.0}}, {"method": "revPBE", "program": "our DFT code", "values": {"magnetic order": "none", "net spin moment": 0.0, "spin moment of Ni": 0.0}, "vCPU_hours": 0.11, "longest_run": "Our DFT code, revPBE single point (8 atoms, 256 k-points, spin-polarised, light settings): 7 s on 4 vCPUs (AMD EPYC)"}, {"method": "RPBE", "program": "our DFT code", "values": {"magnetic order": "none", "net spin moment": 0.0, "spin moment of Ni": 0.0}, "vCPU_hours": 0.1, "longest_run": "Our DFT code, RPBE single point (8 atoms, 256 k-points, spin-polarised, light settings): 8 s on 4 vCPUs (AMD EPYC)"}], "GGAs with dispersion forces": [{"method": "BEEF-vdW", "program": "VASP 6.6.1", "values": {"magnetic order": "none", "net spin moment": 0.0, "spin moment of Ni": 0.0}}, {"method": "optB86b-vdW", "program": "VASP 6.6.1", "values": {"magnetic order": "none", "net spin moment": 0.0, "spin moment of Ni": 0.0}}, {"method": "optB88-vdW", "program": "VASP 6.6.1", "values": {"magnetic order": "none", "net spin moment": 0.0, "spin moment of Ni": 0.0}}, {"method": "PBE+D3", "program": "our DFT code", "values": {"magnetic order": "none", "net spin moment": 0.0, "spin moment of Ni": 0.0}, "vCPU_hours": 0.1, "longest_run": "Our DFT code, PBE+D3 relaxation (4 atoms, 16×16×16 k-mesh, 4 steps): 8 s on 4 vCPUs (AMD EPYC)"}, {"method": "rev-vdW-DF2", "program": "VASP 6.6.1", "values": {"magnetic order": "none", "net spin moment": 0.0, "spin moment of Ni": 0.0}}, {"method": "revPBE+D3", "program": "our DFT code", "values": {"magnetic order": "none", "net spin moment": 0.0, "spin moment of Ni": 0.0}, "vCPU_hours": 0.1, "longest_run": "Our DFT code, revPBE+D3 single point (8 atoms, 256 k-points, spin-polarised, light settings): 8 s on 4 vCPUs (AMD EPYC)"}, {"method": "rVV10", "program": "VASP 6.6.1", "values": {"magnetic order": "none", "net spin moment": 0.0, "spin moment of Ni": 0.0}}, {"method": "vdW-DF-cx", "program": "VASP 6.6.1", "values": {"magnetic order": "none", "net spin moment": 0.0, "spin moment of Ni": 0.0}}, {"method": "vdW-DF2", "program": "VASP 6.6.1", "values": {"magnetic order": "none", "net spin moment": 0.0, "spin moment of Ni": 0.0}}, {"method": "vdW-DF3-opt2", "program": "VASP 6.6.1", "values": {"magnetic order": "none", "net spin moment": 0.0, "spin moment of Ni": 0.0}}], "meta-GGAs": [{"method": "LAK", "program": "VASP 6.6.1", "qualified_as": {"net spin moment": "in its own antiferromagnetic order"}, "values": {"magnetic order": "antiferromagnetic", "net spin moment": 0.0, "spin moment of Ni": 0.61}}, {"method": "MS2", "program": "VASP 6.6.1", "qualified_as": {"net spin moment": "in its own antiferromagnetic order"}, "notes": ["In our tests on magnetic metals, MS2's runs in VASP on one structure settled in states up to 0.17 eV per atom apart."], "values": {"magnetic order": "antiferromagnetic", "net spin moment": 0.0, "spin moment of Ni": 0.42}}, {"method": "OFR2", "program": "VASP 6.6.1", "values": {"magnetic order": "none", "net spin moment": 0.0, "spin moment of Ni": 0.0}}, {"method": "revTPSS", "program": "VASP 6.6.1", "values": {"magnetic order": "none", "net spin moment": 0.0, "spin moment of Ni": 0.0}}, {"method": "r²SCAN", "program": "our DFT code", "values": {"magnetic order": "none", "net spin moment": 0.0, "spin moment of Ni": 0.0}, "vCPU_hours": 0.17, "longest_run": "Our DFT code, r²SCAN single point (8 atoms, 256 k-points, spin-polarised, light settings): 16 s on 4 vCPUs (AMD EPYC)"}, {"method": "r²SCAN", "program": "VASP 6.6.1", "values": {"magnetic order": "none", "net spin moment": 0.0, "spin moment of Ni": 0.0}}, {"method": "r²SCAN", "program": "ABINIT 10.8.3", "values": {"magnetic order": "none", "net spin moment": 0.0, "spin moment of Ni": 0.0}}, {"method": "r²SCAN+D3", "program": "our DFT code", "values": {"magnetic order": "none", "net spin moment": 0.0, "spin moment of Ni": 0.0}, "vCPU_hours": 0.1, "longest_run": "Our DFT code, r²SCAN+D3 relaxation (4 atoms, 16×16×16 k-mesh, 4 steps): 12 s on 4 vCPUs (AMD EPYC)"}, {"method": "r²SCAN+D4", "program": "our DFT code", "values": {"magnetic order": "none", "net spin moment": 0.0, "spin moment of Ni": 0.0}, "vCPU_hours": 0.12, "longest_run": "Our DFT code, r²SCAN+D4 single point (8 atoms, 256 k-points, spin-polarised, light settings): 11 s on 4 vCPUs (AMD EPYC)"}, {"method": "r²SCAN+rVV10", "program": "our DFT code", "values": {"magnetic order": "none", "net spin moment": 0.0, "spin moment of Ni": 0.0}, "vCPU_hours": 0.14, "longest_run": "Our DFT code, r²SCAN+rVV10 single point (8 atoms, 256 k-points, spin-polarised, light settings): 10 s on 4 vCPUs (AMD EPYC)"}, {"method": "r²SCAN-L", "program": "VASP 6.6.1", "caution": "Some of these results are doubtful; see the notes after them.", "values": {"magnetic order": "none", "net spin moment": 0.0, "spin moment of Ni": 0.0}, "notes_on_the_results": {"notes": ["No lower state came from starting with parallel or opposed spins. But a rougher run with a net moment of 1 μB held in the primitive cell lay 24 meV per atom lower, so a state with moments probably lies lower."]}}], "hybrid functionals": [{"method": "B3LYP", "program": "our DFT code", "values": {"magnetic order": "none", "net spin moment": 0.0, "spin moment of Ni": 0.0}, "vCPU_hours": 1.3, "longest_run": "Our DFT code, B3LYP single point (4 atoms, 7×7×7 k-mesh, spin-polarised): 85 s on 16 vCPUs (Intel Xeon)"}, {"method": "HSE06", "program": "our DFT code", "qualified_as": {"magnetic order": "its energy against the other sort of order wasn't established"}, "values": {"magnetic order": "ferromagnetic", "net spin moment": 0.9, "spin moment of Ni": 0.39}, "vCPU_hours": 2.4, "longest_run": "Our DFT code, HSE06 relaxation (4 atoms, 7×7×7 k-mesh, spin-polarised, 2 steps): 3.0 min on 16 vCPUs (Intel Xeon)"}, {"method": "HSE06+D3", "program": "our DFT code", "qualified_as": {"magnetic order": "its energy against the other sort of order wasn't established"}, "values": {"magnetic order": "ferromagnetic", "net spin moment": 0.89, "spin moment of Ni": 0.38}, "vCPU_hours": 2.2, "longest_run": "Our DFT code, HSE06+D3 single point (4 atoms, 7×7×7 k-mesh, spin-polarised): 2.6 min on 16 vCPUs (AMD EPYC)"}, {"method": "HSEsol", "program": "our DFT code", "qualified_as": {"magnetic order": "its energy against the other sort of order wasn't established"}, "values": {"magnetic order": "ferromagnetic", "net spin moment": 0.88, "spin moment of Ni": 0.37}, "vCPU_hours": 3.0, "longest_run": "Our DFT code, HSEsol relaxation (4 atoms, 7×7×7 k-mesh, spin-polarised, 4 steps): 3.8 min on 16 vCPUs (AMD EPYC)"}, {"method": "PBE0", "program": "our DFT code", "values": {"magnetic order": "none", "net spin moment": 0.0, "spin moment of Ni": 0.0}, "vCPU_hours": 1.3, "longest_run": "Our DFT code, PBE0 single point (4 atoms, 7×7×7 k-mesh, spin-polarised): 96 s on 16 vCPUs (AMD EPYC)"}, {"method": "r²SCAN0", "program": "our DFT code", "qualified_as": {"magnetic order": "its energy against the other sort of order wasn't established"}, "values": {"magnetic order": "ferromagnetic", "net spin moment": 1.29, "spin moment of Ni": 0.64}, "vCPU_hours": 2.2, "longest_run": "Our DFT code, r²SCAN0 relaxation (4 atoms, 7×7×7 k-mesh, spin-polarised, 4 steps): 3.4 min on 16 vCPUs (AMD EPYC)"}, {"method": "r²SCANh", "program": "our DFT code", "qualified_as": {"magnetic order": "its energy against the other sort of order wasn't established"}, "values": {"magnetic order": "ferromagnetic", "net spin moment": 0.9, "spin moment of Ni": 0.39}, "vCPU_hours": 1.4, "longest_run": "Our DFT code, r²SCANh relaxation (4 atoms, 7×7×7 k-mesh, spin-polarised, 4 steps): 1.8 min on 16 vCPUs (Intel Xeon)"}]}, "without_a_value": [{"methods": ["SCAN in VASP"], "why": "Our set-up doesn't run it."}, {"methods": ["PBE+U in our DFT code"], "why": "Our set-up doesn't run it: PBE+U's Hubbard U and elements' energies were fitted to oxides, and don't hold in an alloy."}]}